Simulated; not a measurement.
{"material": "BiScO₃/KNbO₃ on BiScO₃(001)", "family": "junctions of perovskite oxides", "design": {"substrate": "BiScO3", "face": "001", "first": "BiScO3", "second": "KNbO3"}, "junction": "BiScO₃/KNbO₃ on BiScO₃(001)", "structure": "perovskite", "substrate": "BiScO₃", "face": "(001)", "method": {"program": "dft", "version": "0.2.0 for most permittivities and relaxations of superlattices", "settings": "PAW at 520 eV. Each layer is relaxed in r²SCAN as a strained bulk crystal. Its band edges are those of a dielectric-dependent hybrid, which is PBE0 with its share of exact exchange set once to the inverse of the layer's electronic permittivity in r²SCAN. r²SCAN adds the shifts from a finer k-mesh and from spin–orbit coupling. The potentials at the atoms of an r²SCAN superlattice line up the two layers, whose middles are held while the interfaces relax, and the barriers are the mean of its two interfaces'."}, "check_against_measurements": {"summary": "The barrier for holes was compared with five measured junctions (Schafranek et al., 2011; Treske et al., 2015; Baniecki et al., 2017; Kim et al., 2019; Hoffmann et al., 2026), which are too few for a verdict. Two of the five are photoemission values that their authors think 0.3 and 0.4 eV too small, and two more junctions were left out since laboratories disagree. Its mean error was 0.58 eV in a value, more than the measured values' mean size of 0.34 eV, and 0.43 eV in a change between two junctions, which beats predicting no change (0.73 eV) only through one of the five. Two barriers calculated as 1.1 eV were measured as 0.16 and 0.30 eV, and one calculated as −0.54 eV as 0.15 eV. HSE06, which hadn't been chosen beforehand, did better on the same five, with 0.37 eV in a value and 0.16 eV in a change. The barrier for electrons did worse than predicting no change, with a mean error of 1.2 eV on six junctions, whose values were derived from valence offsets and gaps, or from tunnelling fits that their authors call underestimates (Kim et al., 2017 and 2019; Cho et al., 2021). Alloys and the gaps are unchecked.", "properties": {"barrier for holes": {"bar": "missed, with too few cases, an error in a change of 0.43 eV, against a bar of 0.35 and 0.73 for predicting no change, and an error in a value of 0.58 eV, against a bar of 0.17", "least_change_taken_as_resolved": "0.75 eV"}}, "failed": {"barrier for electrons": "an error in a change of 0.83 eV, against a bar of 0.13 and 0.27 for predicting no change"}}, "warnings": "An alloy is one small ordered cell, the interfaces are undoped, and the atoms don't vibrate. Whether a layer could be grown, or would relax its strain, separate or take another structure, is untested. Each bulk layer keeps a centre of inversion, so a ferroelectric is calculated unpolarised. The superlattice's free planes can polarise. In five junctions with a titanate, barring their moves in the plane changed the r²SCAN line-up by up to 0.05 eV. Relaxed in the DFT code's r²SCAN, eleven alloys' lattice constants lay from 0.1% below to 0.8% above the interpolated ones, so an alloy's strains can be out by that much. Two B cations in equal amounts are in rock-salt order, whose gap may be far from a random alloy's. The layers share an AO plane at one interface and a BO₂ plane at the other, and the barriers are the mean of the two. Those planes leave no charge even where the cations' valences differ, so any electron gas is left out.", "definitions": "The barrier for electrons is the second layer's conduction edge less the first's, and that for holes is the first's valence edge less the second's. Of the four methods, the last is the result, and the only one that the check against measurements speaks of. The substrate only sets the lattice in the plane. Strain is positive under tension, against a lattice that in an alloy is interpolated linearly between calculated ones.", "barriers_from_the_first_layer_into_the_second_eV": {"r²SCAN": {"electrons": -1.663, "holes": 0.313}, "HSE06": {"electrons": -1.676, "holes": 0.568}, "dielectric-dependent hybrid": {"electrons": -1.616, "holes": 0.505}, "that hybrid with spin–orbit coupling": {"electrons": -1.128, "holes": 0.473}}, "calculated_alignment": "staggered (type II)", "layers": [{"material": "BiScO₃", "is_an_ordered_model_of_an_alloy": false, "strains_along_the_cell_vectors_in_the_plane_percent": [0.0, 0.0], "principal_strains_in_the_plane_percent": [0.0, 0.0], "strain_along_the_growth_percent": -0.16, "mean_bonds_A": {"Sc–O": 2.121}, "mean_B_O_B_angles_degrees": {"in the plane": 143.6, "across the plane": 142.8}, "electronic_permittivity_r2scan": 6.05, "share_of_exact_exchange": 0.165, "orbitals_of_the_edges_r2scan": {"valence": {"O 2p": 0.789, "Sc 4s": 0.006, "Sc 3d": 0.02, "Bi 6s": 0.156, "Bi 6p": 0.023}, "conduction": {"O 2s": 0.134, "O 2p": 0.118, "Sc 3s": 0.005, "Sc 4s": 0.014, "Sc 3d": 0.204, "Bi 6p": 0.523}}, "gap_eV": {"r²SCAN": 3.247, "HSE06": 3.88, "dielectric-dependent hybrid": 3.983, "that hybrid with spin–orbit coupling": 3.488}, "structure_before_relaxing_A": {"symbols": ["O", "O", "O", "O", "O", "O", "O", "O", "O", "O", "O", "O", "Sc", "Sc", "Sc", "Sc", "Bi", "Bi", "Bi", "Bi"], "cell": [[5.697, 0.0, 0.0], [0.0, 5.697, 0.0], [0.0, 0.0, 8.057]], "positions": [[1.281825, 1.566675, -0.201419], [4.130325, 1.281825, 0.201419], [1.566675, 4.415175, -0.201419], [4.415175, 4.130325, 0.201419], [0.284858, 0.0, 2.01425], [2.563642, 2.8485, 2.01425], [1.281825, 1.566675, 4.229919], [4.130325, 1.281825, 3.827081], [1.566675, 4.415175, 4.229919], [4.415175, 4.130325, 3.827081], [-0.284858, 0.0, 6.04275], [3.133358, 2.8485, 6.04275], [0.0, 0.0, 0.0], [2.8485, 2.8485, 0.0], [0.0, 0.0, 4.0285], [2.8485, 2.8485, 4.0285], [2.8485, 0.0, 2.01425], [0.0, 2.8485, 2.01425], [2.8485, 0.0, 6.04275], [0.0, 2.8485, 6.04275]]}, "structure_after_relaxing_A": {"symbols": ["O", "O", "O", "O", "O", "O", "O", "O", "O", "O", "O", "O", "Sc", "Sc", "Sc", "Sc", "Bi", "Bi", "Bi", "Bi"], "cell": [[5.697, 0.0, 0.0], [0.0, 5.697, 0.0], [0.0, 0.0, 8.04404]], "positions": [[1.068985, 1.7568, 7.595729], [3.917485, 1.0917, 0.448311], [1.779515, 4.6053, 7.595729], [4.628015, 3.9402, 0.448311], [0.65418, 0.176827, 2.01101], [2.19432, 3.025327, 2.01101], [1.068985, 1.7568, 4.470331], [3.917485, 1.0917, 3.573709], [1.779515, 4.6053, 4.470331], [4.628015, 3.9402, 3.573709], [5.04282, -0.176827, 6.03303], [3.50268, 2.671673, 6.03303], [0.0, -0.0, -0.0], [2.8485, 2.8485, -0.0], [0.0, -0.0, 4.02202], [2.8485, 2.8485, 4.02202], [2.891847, -0.20082, 2.01101], [-0.043347, 2.64768, 2.01101], [2.805153, 0.20082, 6.03303], [0.043347, 3.04932, 6.03303]]}}, {"material": "KNbO₃", "is_an_ordered_model_of_an_alloy": false, "strains_along_the_cell_vectors_in_the_plane_percent": [0.8, 0.8], "principal_strains_in_the_plane_percent": [0.8, 0.8], "strain_along_the_growth_percent": -0.3, "mean_bonds_A": {"Nb–O": 2.007}, "mean_B_O_B_angles_degrees": {"in the plane": 179.9, "across the plane": 179.9}, "electronic_permittivity_r2scan": 5.78, "share_of_exact_exchange": 0.173, "orbitals_of_the_edges_r2scan": {"valence": {"O 2p": 1.0}, "conduction": {"Nb 4d": 1.0}}, "gap_eV": {"r²SCAN": 1.897, "HSE06": 2.772, "dielectric-dependent hybrid": 2.872, "that hybrid with spin–orbit coupling": 2.833}, "structure_before_relaxing_A": {"symbols": ["O", "O", "O", "O", "O", "O", "O", "O", "O", "O", "O", "O", "Nb", "Nb", "Nb", "Nb", "K", "K", "K", "K"], "cell": [[5.697, 0.0, 0.0], [0.0, 5.697, 0.0], [0.0, 0.0, 7.954063]], "positions": [[1.281825, 1.566675, -0.19888], [4.130325, 1.281825, 0.19888], [1.566675, 4.415175, -0.19888], [4.415175, 4.130325, 0.19888], [0.28481, 0.0, 1.988516], [2.56369, 2.8485, 1.988516], [1.281825, 1.566675, 4.175911], [4.130325, 1.281825, 3.778152], [1.566675, 4.415175, 4.175911], [4.415175, 4.130325, 3.778152], [-0.28481, 0.0, 5.965547], [3.13331, 2.8485, 5.965547], [0.0, 0.0, 0.0], [2.8485, 2.8485, 0.0], [0.0, 0.0, 3.977032], [2.8485, 2.8485, 3.977032], [2.8485, 0.0, 1.988516], [0.0, 2.8485, 1.988516], [2.8485, 0.0, 5.965547], [0.0, 2.8485, 5.965547]]}, "structure_after_relaxing_A": {"symbols": ["O", "O", "O", "O", "O", "O", "O", "O", "O", "O", "O", "O", "Nb", "Nb", "Nb", "Nb", "K", "K", "K", "K"], "cell": [[5.697, 0.0, 0.0], [0.0, 5.697, 0.0], [0.0, 0.0, 7.967788]], "positions": [[1.425019, 1.423522, 7.966377], [4.273519, 1.424978, 0.00141], [1.423481, 4.272022, 7.966377], [4.271981, 4.273478, 0.00141], [0.002277, -0.000434, 1.991947], [2.846223, 2.848066, 1.991947], [1.425019, 1.423522, 3.985304], [4.273519, 1.424978, 3.982484], [1.423481, 4.272022, 3.985304], [4.271981, 4.273478, 3.982484], [5.694723, 0.000434, 5.975841], [2.850777, 2.848934, 5.975841], [0.0, 0.0, 0.0], [2.8485, 2.8485, 0.0], [0.0, -0.0, 3.983894], [2.8485, 2.8485, 3.983894], [2.848312, 0.000306, 1.991947], [0.000188, 2.848806, 1.991947], [2.848688, -0.000306, 5.975841], [-0.000188, 2.848194, 5.975841]]}}], "superlattice": {"thicknesses_A": {"BiScO₃": 22.1, "KNbO₃": 25.9}, "atoms_held": [1, 3, 6, 8, 11, 14, 17, 20, 23, 26, 29, 31, 34, 36, 39, 42, 45, 48, 51, 53, 56, 59, 63, 66, 70, 73, 76, 79, 82, 85, 89, 92, 95, 98, 102, 105, 108, 111, 115, 118], "structure_before_relaxing_A": {"symbols": ["O", "O", "O", "O", "O", "O", "O", "O", "O", "O", "O", "O", "O", "O", "O", "O", "O", "O", "O", "O", "O", "O", "O", "O", "O", "O", "O", "O", "O", "O", "O", "O", "O", "Sc", "Sc", "Sc", "Sc", "Sc", "Sc", "Sc", "Sc", "Sc", "Sc", "Sc", "Bi", "Bi", "Bi", "Bi", "Bi", "Bi", "Bi", "Bi", "Bi", "Bi", "Bi", "O", "O", "O", "O", "O", "O", "O", "O", "O", "O", "O", "O", "O", "O", "O", "O", "O", "O", "O", "O", "O", "O", "O", "O", "O", "O", "O", "O", "O", "O", "O", "O", "O", "O", "O", "O", "O", "O", "O", "Nb", "Nb", "Nb", "Nb", "Nb", "Nb", "Nb", "Nb", "Nb", "Nb", "Nb", "Nb", "Nb", "K", "K", "K", "K", "K", "K", "K", "K", "K", "K", "K", "K", "K"], "cell": [[5.697, 0.0, 0.0], [0.0, 5.697, 0.0], [0.0, 0.0, 48.016421]], "positions": [[1.068985, 1.7568, 47.56811], [1.068985, 1.7568, 7.595729], [1.068985, 1.7568, 15.639769], [3.917485, 1.0917, 8.492351], [3.917485, 1.0917, 16.536391], [1.779515, 4.6053, 47.56811], [1.779515, 4.6053, 7.595729], [1.779515, 4.6053, 15.639769], [4.628015, 3.9402, 8.492351], [4.628015, 3.9402, 16.536391], [0.65418, 0.176827, 2.01101], [0.65418, 0.176827, 10.05505], [0.65418, 0.176827, 18.09909], [2.19432, 3.025327, 2.01101], [2.19432, 3.025327, 10.05505], [2.19432, 3.025327, 18.09909], [1.068985, 1.7568, 4.470331], [1.068985, 1.7568, 12.514371], [1.068985, 1.7568, 20.558411], [3.917485, 1.0917, 3.573709], [3.917485, 1.0917, 11.617749], [3.917485, 1.0917, 19.661789], [1.779515, 4.6053, 4.470331], [1.779515, 4.6053, 12.514371], [1.779515, 4.6053, 20.558411], [4.628015, 3.9402, 3.573709], [4.628015, 3.9402, 11.617749], [4.628015, 3.9402, 19.661789], [5.04282, 5.520173, 6.03303], [5.04282, 5.520173, 14.07707], [3.50268, 2.671673, 6.03303], [3.50268, 2.671673, 14.07707], [3.50268, 2.671673, 22.12111], [0.0, 0.0, 0.0], [0.0, 0.0, 8.04404], [0.0, 0.0, 16.08808], [2.8485, 2.8485, 8.04404], [2.8485, 2.8485, 16.08808], [0.0, 0.0, 4.02202], [0.0, 0.0, 12.06606], [0.0, 0.0, 20.1101], [2.8485, 2.8485, 4.02202], [2.8485, 2.8485, 12.06606], [2.8485, 2.8485, 20.1101], [2.891847, 5.49618, 2.01101], [2.891847, 5.49618, 10.05505], [2.891847, 5.49618, 18.09909], [5.653653, 2.64768, 2.01101], [5.653653, 2.64768, 10.05505], [5.653653, 2.64768, 18.09909], [2.805153, 0.20082, 6.03303], [2.805153, 0.20082, 14.07707], [0.043347, 3.04932, 6.03303], [0.043347, 3.04932, 14.07707], [0.043347, 3.04932, 22.12111], [1.425019, 1.423522, 24.111646], [1.425019, 1.423522, 32.079434], [1.425019, 1.423522, 40.047222], [4.273519, 1.424978, 24.114467], [4.273519, 1.424978, 32.082255], [4.273519, 1.424978, 40.050043], [4.273519, 1.424978, 0.00141], [1.423481, 4.272022, 24.111646], [1.423481, 4.272022, 32.079434], [1.423481, 4.272022, 40.047222], [4.271981, 4.273478, 24.114467], [4.271981, 4.273478, 32.082255], [4.271981, 4.273478, 40.050043], [4.271981, 4.273478, 0.00141], [0.002277, 5.696566, 26.105004], [0.002277, 5.696566, 34.072792], [0.002277, 5.696566, 42.04058], [2.846223, 2.848066, 26.105004], [2.846223, 2.848066, 34.072792], [2.846223, 2.848066, 42.04058], [1.425019, 1.423522, 28.098361], [1.425019, 1.423522, 36.066149], [1.425019, 1.423522, 44.033937], [4.273519, 1.424978, 28.095541], [4.273519, 1.424978, 36.063329], [4.273519, 1.424978, 44.031117], [1.423481, 4.272022, 28.098361], [1.423481, 4.272022, 36.066149], [1.423481, 4.272022, 44.033937], [4.271981, 4.273478, 28.095541], [4.271981, 4.273478, 36.063329], [4.271981, 4.273478, 44.031117], [5.694723, 0.000434, 22.12111], [5.694723, 0.000434, 30.088898], [5.694723, 0.000434, 38.056686], [5.694723, 0.000434, 46.024474], [2.850777, 2.848934, 30.088898], [2.850777, 2.848934, 38.056686], [2.850777, 2.848934, 46.024474], [0.0, 0.0, 24.113057], [0.0, 0.0, 32.080845], [0.0, 0.0, 40.048633], [2.8485, 2.8485, 24.113057], [2.8485, 2.8485, 32.080845], [2.8485, 2.8485, 40.048633], [2.8485, 2.8485, 0.0], [0.0, 0.0, 28.096951], [0.0, 0.0, 36.064739], [0.0, 0.0, 44.032527], [2.8485, 2.8485, 28.096951], [2.8485, 2.8485, 36.064739], [2.8485, 2.8485, 44.032527], [2.848312, 0.000306, 26.105004], [2.848312, 0.000306, 34.072792], [2.848312, 0.000306, 42.04058], [0.000188, 2.848806, 26.105004], [0.000188, 2.848806, 34.072792], [0.000188, 2.848806, 42.04058], [2.848688, 5.696694, 22.12111], [2.848688, 5.696694, 30.088898], [2.848688, 5.696694, 38.056686], [2.848688, 5.696694, 46.024474], [5.696812, 2.848194, 30.088898], [5.696812, 2.848194, 38.056686], [5.696812, 2.848194, 46.024474]]}, "structure_after_relaxing_A": {"symbols": ["O", "O", "O", "O", "O", "O", "O", "O", "O", "O", "O", "O", "O", "O", "O", "O", "O", "O", "O", "O", "O", "O", "O", "O", "O", "O", "O", "O", "O", "O", "O", "O", "O", "Sc", "Sc", "Sc", "Sc", "Sc", "Sc", "Sc", "Sc", "Sc", "Sc", "Sc", "Bi", "Bi", "Bi", "Bi", "Bi", "Bi", "Bi", "Bi", "Bi", "Bi", "Bi", "O", "O", "O", "O", "O", "O", "O", "O", "O", "O", "O", "O", "O", "O", "O", "O", "O", "O", "O", "O", "O", "O", "O", "O", "O", "O", "O", "O", "O", "O", "O", "O", "O", "O", "O", "O", "O", "O", "O", "Nb", "Nb", "Nb", "Nb", "Nb", "Nb", "Nb", "Nb", "Nb", "Nb", "Nb", "Nb", "Nb", "K", "K", "K", "K", "K", "K", "K", "K", "K", "K", "K", "K", "K"], "cell": [[5.697, 0.0, 0.0], [0.0, 5.697, 0.0], [0.0, 0.0, 48.016421]], "positions": [[1.328104, 1.648758, 47.94594], [1.068985, 1.7568, 7.595729], [1.032691, 1.787459, 15.656048], [3.917485, 1.0917, 8.492351], [3.876898, 1.078317, 16.485373], [1.779214, 4.509809, 47.983283], [1.779515, 4.6053, 7.595729], [1.756755, 4.617731, 15.651772], [4.628015, 3.9402, 8.492351], [4.526115, 4.035834, 16.570516], [0.562881, 0.114239, 2.058797], [0.65418, 0.176827, 10.05505], [0.628196, 0.256367, 18.059631], [2.421592, 3.087376, 2.050801], [2.19432, 3.025327, 10.05505], [2.280209, 2.950846, 18.073344], [1.147468, 1.739096, 4.515273], [1.068985, 1.7568, 12.514371], [1.000151, 1.786014, 20.247154], [4.126597, 1.260047, 3.504291], [3.917485, 1.0917, 11.617749], [3.959151, 1.062162, 19.602387], [1.858412, 4.654043, 4.405501], [1.779515, 4.6053, 12.514371], [1.564417, 4.391227, 20.423611], [4.653107, 3.949744, 3.670401], [4.628015, 3.9402, 11.617749], [4.623646, 3.885348, 19.969391], [5.045192, 5.529228, 6.050991], [5.04282, 5.520173, 14.07707], [3.522066, 2.664522, 6.067054], [3.50268, 2.671673, 14.07707], [2.762159, 2.752756, 22.196627], [0.023971, -0.055625, 0.0262], [0.0, 0.0, 8.04404], [-0.0251, -0.010511, 16.063477], [2.8485, 2.8485, 8.04404], [2.877851, 2.870378, 16.07665], [-0.007584, 0.007439, 4.04247], [0.0, 0.0, 12.06606], [0.00426, -0.000591, 20.096748], [2.879346, 2.83643, 4.06405], [2.8485, 2.8485, 12.06606], [2.907879, 2.778643, 20.072617], [2.714906, 5.326101, 1.965648], [2.891847, 5.49618, 10.05505], [2.931914, 5.503099, 18.001468], [5.451941, 2.581627, 2.068508], [5.653653, 2.64768, 10.05505], [5.816394, 2.543024, 18.191781], [2.79111, 0.198778, 6.058757], [2.805153, 0.20082, 14.07707], [0.035363, 3.041566, 6.01867], [0.043347, 3.04932, 14.07707], [0.397051, 3.216528, 21.83687], [1.395823, 1.387155, 24.14603], [1.425019, 1.423522, 32.079434], [1.470489, 1.43846, 40.037733], [4.25624, 1.404988, 24.183839], [4.273519, 1.424978, 32.082255], [4.309067, 1.424294, 40.052506], [4.124269, 1.370859, 0.404004], [1.403481, 4.223641, 24.070915], [1.423481, 4.272022, 32.079434], [1.471344, 4.263297, 40.039447], [4.247398, 4.241437, 24.172132], [4.271981, 4.273478, 32.082255], [4.30954, 4.276929, 40.054668], [4.454709, 4.050431, 0.449974], [0.001773, 5.674066, 26.132772], [0.002277, 5.696566, 34.072792], [0.030055, 5.703334, 42.019585], [2.805809, 2.859932, 26.135229], [2.846223, 2.848066, 34.072792], [2.837151, 2.848583, 42.040066], [1.425159, 1.450303, 28.12354], [1.425019, 1.423522, 36.066149], [1.414266, 1.42906, 44.070309], [4.254482, 1.453843, 28.101781], [4.273519, 1.424978, 36.063329], [4.253329, 1.451234, 43.992029], [1.40638, 4.300079, 28.129356], [1.423481, 4.272022, 36.066149], [1.41416, 4.278114, 44.059639], [4.272, 4.299703, 28.11833], [4.271981, 4.273478, 36.063329], [4.245042, 4.270351, 43.977278], [5.580345, -0.105863, 22.203018], [5.686235, 0.017966, 30.101178], [5.694723, 0.000434, 38.056686], [5.592313, -0.019381, 45.966463], [2.84771, 2.861428, 30.101279], [2.850777, 2.848934, 38.056686], [2.987865, 2.861655, 46.064818], [0.002743, 0.158918, 24.139212], [0.0, 0.0, 32.080845], [-0.137425, 0.002441, 40.074659], [2.898918, 2.971727, 24.14986], [2.8485, 2.8485, 32.080845], [2.716075, 2.850377, 40.011393], [2.784421, 2.796977, -0.0587], [-0.007966, -0.154249, 28.112292], [0.0, 0.0, 36.064739], [0.150163, 0.007238, 44.085487], [2.839032, 2.696112, 28.117185], [2.8485, 2.8485, 36.064739], [3.001807, 2.860245, 43.956427], [2.836026, -0.01259, 26.139718], [2.848312, 0.000306, 34.072792], [2.846862, 0.00661, 42.027768], [0.008295, 2.848758, 26.132639], [0.000188, 2.848806, 34.072792], [0.019785, 2.852812, 42.02957], [2.894735, 5.776914, 22.162782], [2.844476, 5.659558, 30.114326], [2.848688, 5.696694, 38.056686], [2.90787, 5.720281, 45.972099], [5.691849, 2.810341, 30.113458], [5.696812, 2.848194, 38.056686], [5.726446, 2.867544, 45.994798]]}}, "run_times": ["r²SCAN relaxation of a strained layer in the DFT code, 4 runs (20 atoms): 27 to 44 s each on 16 vCPUs (AMD EPYC, Intel Xeon).", "r²SCAN bands and permittivity of a strained layer in the DFT code, 2 runs (20 atoms): 56 s each on 16 vCPUs (AMD EPYC).", "r²SCAN, HSE06, dielectric-dependent hybrid and spin–orbit levels of a strained layer in the DFT code, 2 runs (20 atoms): 96 to 326 s each on 16 vCPUs (AMD EPYC, Intel Xeon).", "r²SCAN relaxation of the superlattice (120 atoms): 364 s on 16 vCPUs (AMD EPYC)."]}